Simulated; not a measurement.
{"formula": "Ba2GdInTe5", "space_group": "Cmc2_1", "property": "the gap and the moments in a hybrid functional", "method": {"name": "a hybrid functional, starting from the crystal as relaxed in r²SCAN+rVV10", "program": "dft", "settings": {"hybrid": "r2SCAN0"}, "run_in": "r²SCAN0", "as_run": ["The DFT code calculated the crystal as relaxed in r²SCAN+rVV10, with no atom moved and in its magnetic order, in r²SCAN0, which has 25% exact exchange at every range, with the rest of exchange and correlation from r²SCAN."], "in_general": "Bands and any moments are made self-consistent in the hybrid from the ground state's magnetic order, with atoms held and without spin–orbit coupling. The less a crystal screens, the more exact exchange it needs. In our tests against 125 nonmagnetic solids' measured gaps, HSE06 was mostly nearer where PBE0 gave under 5 eV, which averaged 0.5 too wide. PBE0 was nearer above. Beyond 6.5 eV both fell short. The DFT code gives the levels and the moments, and our own scripts find the band edges among them.", "caveats": ["Spin–orbit coupling, which is left out, may narrow this gap. In our tests on 257 tellurides, pooled over methods from PBE and r²SCAN to hybrids and G₀W₀, it took 0.2 eV off the gap in the median, and up to 0.6."]}, "notes": ["The DFT code calculated the crystal as relaxed in r²SCAN+rVV10, with no atom moved and in its magnetic order, in r²SCAN0, which has 25% exact exchange at every range, with the rest of exchange and correlation from r²SCAN."], "values": {"band_gap_by_r²SCAN0_in_eV": 2.24}, "structure": {"cell": {"a": 4.56, "b": 20.265, "c": 14.185}, "sites": [["Ba", "4a", 0, 0.1189, 0], ["Ba", "4a", 0, 0.1298, 0.3659], ["Gd", "4a", 0, 0.2085, 0.6645], ["In", "4a", 0, 0.4438, 0.2485], ["Te", "4a", 0, 0.048, 0.6315], ["Te", "4a", 0, 0.2925, 0.0196], ["Te", "4a", 0, 0.3102, 0.319], ["Te", "4a", 0, 0.3569, 0.6808], ["Te", "4a", 0, 0.4958, 0.9207]], "relaxed_in": "r²SCAN+rVV10", "starting_structure": "a measured one from the Crystallography Open Database"}, "notes_on_the_results": {"notes": ["Band gap (r²SCAN0): 2.24 eV, direct. That is in the zone of the magnetic cell, which is twice as large as the crystal's primitive cell and folds its bands. Spin–orbit coupling, which is left out, may narrow this gap. In our tests on 257 tellurides, pooled over methods from PBE and r²SCAN to hybrids and G₀W₀, it took 0.2 eV off the gap in the median, and up to 0.6. r²SCAN+rVV10's own gap is 1.05 eV, and direct.", "Moments in r²SCAN0: Gd 7.07 (7.02 before) μB, with a net moment of 0.00 μB per formula unit."]}, "run_times": {"this_calculation": ["r²SCAN0 single point with band energies (36 atoms, 4 k-points, bands at 1 k-point, spin-polarised): 3.3 min on 32 vCPUs (Intel Xeon)."]}}